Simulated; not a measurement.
{"material": "amorphous Sn₅₄Ga₂₄In₂₂ oxide", "family": "amorphous oxide semiconductors", "design": {"base": "Sn", "second": "In", "second_percent": 22, "third": "Ga", "third_percent": 24, "fourth": null, "fourth_percent": 0}, "nominal_atomic_percent": {"Ga": 8.66, "In": 7.94, "O": 63.9, "Sn": 19.49}, "method": "The learned potential PET-MAD-S 1.6 cooled 6 melts of about 97 atoms (starting temperature 3400 to 3900 K) at 75 to 85 K/ps, with its pressure corrected to DFT's, to 45% of their starting temperature, and then to 300 K in a few ps. r²SCAN+rVV10 then relaxed each glass's atoms and volume at 0 K. Springs kept the hot anions from pairing. So fast a quench leaves more disorder than a real glass has, and the composition may really crystallise or unmix. VASP then calculated the cells in r²SCAN+rVV10 at one k-point, without spin. A cell counts as relaxed if no force is over 0.15 eV/Å. A learned potential proposes how the ions follow a strain or a field, and directions in which it slides are pinned. That can leave one cell's modulus a fifth too high. The moduli are Voigt's averages, an upper bound. Neighbours are counted within 1.32 times the cation's usual distance to its three nearest anions, and their means are over the cations. The mean bond length averages each kind of bond's median. The formation energy is from the elements' crystals and molecules, whose runs had their own cutoff and k-meshes, with no correction. The electrons' responses are plain r²SCAN's. ε∞ is from our DFT code, by perturbation theory on a 3×3×3 mesh, with the cells as VASP had relaxed them. The ions' part of κ is VASP's, with Born charges from a finite field at one k-point. The spectrum is VASP's, of independent electrons on a 3×3×3 mesh, with the empty bands raised by HSE06's shift. Tauc's line is fitted where α is 30,000 to 200,000 per cm, and no gap is given where it ends well below the cells' lowest transitions. The index is at 633 nm, from our DFT code's ε∞, with that spectrum's dispersion.", "check_against_measurements": {"summary": "Against measurements on dense films and bulk glasses of oxides and oxynitrides, this method's mean error, and its root-mean-square error in a change, were: density 1% low and 5% (45 cases); Young's modulus 18% low and 21% (29 cases); index 1% high and 3% (34 cases); dielectric constant κ 3% low and 37% (76 cases); Tauc gap 13% low and 23% (31 cases, and 1 with no value). Over amorphous materials of all sorts, they were 1% high and 2% for 50 bond lengths, and 1% high and 13% for 53 coordination numbers. No formation energy or thermal conductivity was compared. Those cases had ε∞ from VASP's finite field at one k-point, so the index and κ with our DFT code's ε∞ haven't been compared with measurements.", "properties": {"density": {"bar": "met", "least_change_taken_as_resolved": "12%"}, "Young's modulus": {"bar": "missed, with an error in a change of 21% (23% among films), against a bar of 11% and 64% for predicting no change", "least_change_taken_as_resolved": "26%"}, "refractive index": {"bar": "missed, with an error in a change of 4.1% among films, against a bar of 3.5% and 19% for predicting no change", "least_change_taken_as_resolved": "7%"}, "dielectric constant κ": {"bar": "missed, with an error in a change of 37% (45% among films), against a bar of 15% and 90% for predicting no change", "least_change_taken_as_resolved": "57%"}, "mean bond length": {"bar": "missed, with an error in a change of 2.7% among films, against a bar of 2% and 22% for predicting no change", "least_change_taken_as_resolved": "4%"}, "mean coordination number": {"bar": "missed, with an error in a change of 13% (15% among films), against a bar of 10% and 69% for predicting no change", "least_change_taken_as_resolved": "17%"}}}, "density_g_per_cm3": {"mean": 6.376, "standard_error": 0.053, "cells": 6}, "youngs_modulus_gpa": {"mean": 121.067, "standard_error": 3.41, "cells": 6}, "refractive_index": {"mean": 2.098, "standard_error": 0.007, "cells": 4}, "static_dielectric_constant": {"mean": 14.299, "standard_error": 0.47, "cells": 4}, "mean_coordination": {"mean": 5.543, "standard_error": 0.047, "cells": 6}, "mean_bond_length_angstrom": {"mean": 2.052, "standard_error": 0.005, "cells": 6}, "formation_energy_ev_per_atom": {"mean": -1.81, "standard_error": 0.005, "cells": 6}, "reuss_lower_bound_on_youngs_modulus_gpa": 107.599, "neighbours": {"Ga": {"O": {"number": 4.78, "median_distance_angstrom": 1.901}}, "In": {"O": {"number": 5.891, "median_distance_angstrom": 2.161}}, "O": {"Ga": {"number": 0.642, "median_distance_angstrom": 1.901}, "In": {"number": 0.728, "median_distance_angstrom": 2.161}, "Sn": {"number": 1.758, "median_distance_angstrom": 2.062}}, "Sn": {"O": {"number": 5.737, "median_distance_angstrom": 2.062}}}, "notes_on_the_results": {"remarks": ["HSE06's highest filled and lowest empty levels at Γ, which may be a defect's, lie 2.37, 2.41, 2.33, 2.59 eV apart in the cells. It puts the six levels on each side of the gap 1.13 eV further apart, on average, than r²SCAN does.", "No Tauc gap is given, since the fitted line ends below the cells' lowest transitions.", "The cells' own indices are 2.093, 2.116, 2.084, 2.098, and those cells' mean density is 6.394 g/cm³."]}, "run_times": ["r²SCAN response to a field in our DFT code, 4 runs (97 atoms): 27 to 30 s each on one H100."]}